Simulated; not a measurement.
{"formula": "CuNb2O6", "space_group": "Pbcn", "property": "lattice thermal conductivity", "of": {"temperature_K": 600}, "method": {"name": "the phonons' Boltzmann equation with three-phonon, four-phonon and isotope scattering but none by spins, and wave-like tunnelling between branches, on forces from r²SCAN", "program": "The DFT code, phono3py 4.13 and FourPhonon 1.3, with our own scripts for the force constants", "known_error": "In our test of r²SCAN near 300 K on 7 crystals with such strongly damped phonons, it was typically a factor of 1.4 from the measured value, and mostly too low. None of those was a metal or a magnet, or held hydrogen."}, "notes": ["The conductivity is a mean over directions, for the perfect lattice as it is at 0 K, whether or not that survives to this temperature.", "The force constants were fitted to the forces in 40 randomly displaced supercells, with Born charges found by perturbation theory with PBEsol+U, on the crystal as relaxed in that, with a U of 7 eV on Cu.", "The forces are those of the antiferromagnetic state that was calculated, at 0 K. Heat that the spins carry is left out, and so is their scattering of phonons. That scattering would lower the lattice's part, above all where the spins are disordered. In our test at 300 K, MnF₂, MnO and MnTe, and NiO and Fe₂O₃ with a U, came out at 0.7 to 1.4 times their measured conductivities, but Cr₂O₃ at 3.4 times.", "The strongest bonds set the cubic forces' share, which says little of a loosely held atom.", "The carriers' medians are weighted by the heat that each mode carries, and that of the free path needn't be the product of the other two. These medians follow whichever modes still carry the heat, so more scattering can raise them.", "Branches are counted from the lowest at each wavevector.", "The phonons' mesh has 147 wavevectors, and a listed mode's share of the heat is that of all its equivalent wavevectors together. The modes nearest Γ also stand for the longer waves that the mesh misses, so their shares, and those of the lowest frequencies, depend on the mesh.", "Tunnelling between branches is in the conductivity, and is left out of the shares of the heat and of the medians.", "The grains' walls are taken to scatter every phonon. The values by axis within one grain have the bulk crystal's tunnelling.", "An element's sites are numbered in the order in which the structure lists them.", "The heat capacity and the diffusivity too are the vibrations' alone.", "Wavevectors q are in the reciprocal axes of the conventional cell.", "The remaining notes are on the crystal's structure and ground state.", "r²SCAN can choose the wrong magnetic order, or give one to a crystal that really has none."], "caution": "Some of these results are doubtful; see the notes after them.", "values": {"conductivity_W_per_m_K": 2.7, "conductivity_by_axis_W_per_m_K": {"a": 2.2, "b": 2.9, "c": 2.9}, "isotopically_pure_conductivity_W_per_m_K": 2.7, "conductivity_in_100_nm_grains_W_per_m_K": 2.4, "conductivity_by_axis_within_one_100_nm_grain_W_per_m_K": {"a": 2.1, "b": 2.6, "c": 2.6}, "frequency_below_which_heat_is_carried_in_100_nm_grains_cm-1": {"50%": 83, "90%": 319}, "percent_of_heat_by_the_lowest_three_branches_in_100_nm_grains": 50, "lattice_thermal_diffusivity_mm2_per_s": 0.79, "isochoric_heat_capacity_MJ_per_m3_K": 3.37, "heat_carriers": {"median_free_path_nm": 8.4, "median_speed_km_per_s": 2.9, "median_lifetime_ps": 2.6, "percent_of_heat_capacity_that_carries_half_the_heat": 1.1}, "frequency_below_which_heat_is_carried_cm-1": {"50%": 74, "90%": 283}, "percent_of_heat_by_frequency_cm-1": {"0 to 50": 27, "50 to 100": 39, "100 to 150": 12, "150 to 200": 7, "200 to 250": 4, "250 to 300": 2, "300 to 350": 2, "350 to 400": 1, "400 to 450": 1, "450 to 500": 1, "over 500": 4}, "percent_of_heat_by_branch": {"1": 22, "2": 22, "3": 11, "4": 6, "5": 6, "6": 2, "7 to 108": 32}, "modes_that_carry_the_most_heat": [{"branch": 3, "at": "q = (0, 1/7, 0)", "equivalent_wavevectors": 2, "frequency_cm-1": 58, "speed_km_per_s": 6.3, "lifetime_ps": 6.5, "percent_of_heat": 3.6}, {"branch": 1, "at": "q = (1/3, 1/7, 1/7)", "equivalent_wavevectors": 8, "frequency_cm-1": 48, "speed_km_per_s": 3.2, "lifetime_ps": 7.8, "percent_of_heat": 3.6}, {"branch": 1, "at": "q = (1/3, 0, 1/7)", "equivalent_wavevectors": 4, "frequency_cm-1": 39, "speed_km_per_s": 3.1, "lifetime_ps": 13, "percent_of_heat": 3.1}, {"branch": 2, "at": "q = (0, 0, 1/7)", "equivalent_wavevectors": 2, "frequency_cm-1": 31, "speed_km_per_s": 3.3, "lifetime_ps": 16, "percent_of_heat": 2.8}, {"branch": 1, "at": "q = (0, 1/7, 0)", "equivalent_wavevectors": 2, "frequency_cm-1": 29, "speed_km_per_s": 3.4, "lifetime_ps": 16, "percent_of_heat": 2.6}, {"branch": 2, "at": "q = (1/3, 1/7, 0)", "equivalent_wavevectors": 4, "frequency_cm-1": 37, "speed_km_per_s": 3.1, "lifetime_ps": 8.5, "percent_of_heat": 2.0}, {"branch": 2, "at": "q = (1/3, 0, 1/7)", "equivalent_wavevectors": 4, "frequency_cm-1": 43, "speed_km_per_s": 3.5, "lifetime_ps": 6.3, "percent_of_heat": 2.0}, {"branch": 2, "at": "q = (1/3, 1/7, 1/7)", "equivalent_wavevectors": 8, "frequency_cm-1": 51, "speed_km_per_s": 3.3, "lifetime_ps": 4.2, "percent_of_heat": 2.0}], "heat_capacity_weighted_anharmonic_linewidth_percent_of_frequency": 4.4, "cubic_forces_at_classical_thermal_displacements_percent_of_harmonic": 21, "four_phonon_percent_of_heat_carrying_phonons_scattering": 14, "tunnelling_percent_of_conductivity": 33}, "structure": {"cell": {"a": 14.132, "b": 5.605, "c": 5.138}, "sites": [["Cu", "4c", 0, 0.1693, 0.25], ["Nb", "8d", 0.1594, 0.3152, 0.7106], ["O", "8d", 0.0843, 0.0901, 0.8448], ["O", "8d", 0.0919, 0.399, 0.3917], ["O", "8d", 0.2408, 0.3688, 0.0366]], "relaxed_in": "r²SCAN", "starting_structure": "a measured one from the Crystallography Open Database"}, "ground_state": {"method": "r²SCAN", "program": "dft", "energy_above_hull_meV_per_atom": 6, "magnetic_order": "antiferromagnetic"}, "notes_on_the_results": {"notes": ["The conductivity would be 12% higher without four-phonon scattering, and unchanged in the relaxation-time approximation.", "Our own correction for the longest sound waves, which phono3py's mesh samples poorly, gives 10% of the conductivity.", "Tunnelling isn't calculated again for the mean values without four-phonon scattering, with one isotope of each element and in grains, but is held at 0.89 W/(m K).", "By the fitted force constants, the lowest optical mode at Γ is 64 cm⁻¹, moving the atoms mostly along c, with 72% of its kinetic energy on Nb and 28% on O (12% on O3); and the lowest mode of the waves that double the cell, at q = (1/2, 0, 0), is 36 cm⁻¹, moving the atoms mostly along c, with 57% of its kinetic energy on Nb, 29% on O (10% on O1) and 14% on Cu. Under 40 cm⁻¹ the fit can be off by tens of cm⁻¹, and can hide a weak instability.", "At 600 K its phonons are strongly damped. Heat then also shifts their frequencies, which is left out, and can change the value by a third or more.", "A separate calculation of its harmonic spectrum, by frozen waves, found no imaginary mode at its own wavevectors.", "The remaining notes are on the crystal's structure and ground state.", "Without a U, the gap in r²SCAN of a compound with moments on an open d shell can be several times too narrow."]}, "run_times": {"this_property": ["Drawing of randomly displaced supercells: 2 s on 4 vCPUs (Intel Xeon).", "r²SCAN single point, 44 runs (spin-polarised): from 64 s (144 atoms, 4 k-points) to 7.5 min (180 atoms, 16 k-points) on 16 vCPUs (AMD EPYC), summing to 1.7 h.", "PBEsol+U single point, 2 runs (36 atoms, 24 k-points, spin-polarised): 39 to 57 s each on 4 vCPUs (AMD EPYC).", "PBEsol+U single point (36 atoms, 100 k-points, spin-polarised): 45 s on 16 vCPUs (AMD EPYC).", "PBEsol+U search for the lowest filling of the orbitals (36 atoms, 9 k-points, spin-polarised, light settings): 65 s on 4 vCPUs (AMD EPYC).", "PBEsol+U relaxation (36 atoms, 24 k-points, spin-polarised, 7 steps): 46 s on 16 vCPUs (AMD EPYC).", "PBEsol+U single point with band energies, 2 runs (36 atoms, 100 k-points, spin-polarised): 46 s (bands at 12 k-points) and 68 s (bands at 40 k-points) on 16 vCPUs (AMD EPYC).", "PBEsol+U DFPT permittivity and Born charges with their ground state (36 atoms, 40 k-points, 160-point k-mesh for the field's response in a reduced basis, spin-polarised): 10 min on 16 vCPUs (AMD EPYC).", "phono3py and FourPhonon, phonon Boltzmann transport with three-phonon scattering and randomly sampled four-phonon processes, after a fit of force constants to given forces (36 atoms, 147 three-phonon q-points): 8.1 min on 16 vCPUs (Intel Xeon).", "Together these used 33 vCPU-hours."]}}